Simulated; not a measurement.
{"formula": "NbRu2Au", "space_group": "P4/mmm", "property": "optical response and colour of a metal", "method": {"name": "r²SCAN", "program": "dft", "known_error": "In our tests on 21 metals, its reflectance near 633 nm missed the measured one by 4 percentage points in the median, but by 19 to 28 in copper, TiN and AuAl₂, and in an earlier test by 38 in VN."}, "notes": ["The spectrum is that of independent particles, without local fields or spin–orbit coupling. The free electrons' damping isn't calculated, but taken as 0.1 eV. The transitions between bands are smeared by 0.1 eV, and their lifetimes, which would smooth peaks and dips, are left out.", "A reflectance is a flat surface's at normal incidence, and the colour is that of its mirror reflection in daylight. They and ε are means over polarisations. The film is free-standing and has that mean ε, and the sunlight is AM1.5G. The sphere is far smaller than the wavelength, and a value for a range is a mean over photon energy.", "r²SCAN puts the filled d bands of Au too high, so any transitions from them begin too low, in a true metal by some tenths of an eV.", "The lowest plasmon is taken as the first energy at which ε₁ rises through zero with an ε₂ under 2, or under 5 if that zero is sharp. The strongest peak of energy loss can lie far higher. Over 8 eV ε₁ often grazes zero, so the plasmon can be many eV wide, and another zero could have counted. Its energy hasn't been tested against measurement."], "structure": {"cell": {"a": 4.018, "c": 3.757}, "sites": [["Nb", "1a", 0, 0, 0], ["Ru", "2e", 0, 0.5, 0.5], ["Au", "1c", 0.5, 0.5, 0]], "relaxed_in": "r²SCAN", "starting_structure": "a calculated one from the Alexandria database"}, "values": {"unscreened_plasma_energy_of_free_electrons_eV": 5.42, "least_unscreened_plasma_energy_over_polarisations_eV": 4.81, "polarisation_of_plasmon_and_onset": "across c", "lowest_plasmon_eV": 13.2, "interband_onset_eV": null, "reflectance_percent": {"450 nm": 65, "550 nm": 66, "633 nm": 66, "650 nm": 66}, "permittivity_at_633_nm": {"ε1": 5.8, "ε2": 52}, "interband_ε2": {"0.5 eV": 23, "0.75 eV": 35, "1 eV": 35, "1.25 eV": 36, "1.5 eV": 48, "2 eV": 51, "3 eV": 32, "5 eV": 7.8}, "colour_CIELAB": {"L*": 85, "a*": -1, "b*": 1, "C*": 1}, "sunlight_absorbed_by_an_opaque_piece_percent": 35, "daylight_through_a_10_nm_film_percent": 8, "width_of_hyperbolic_range_eV": 0.0, "absorption_of_a_small_sphere_in_water_um2_per_um3": {"400 to 700 nm": 6.7, "700 to 1350 nm": 2.6}, "mean_interband_ε2_from_800_to_2500_nm": 36}, "ground_state": {"method": "r²SCAN", "program": "dft", "energy_above_hull_meV_per_atom": 53, "magnetic_order": "none"}, "notes_on_the_results": {"notes": ["The free electrons' plasma energy is 5.42 eV (5.7 across c and 4.8 along c). The plasmon is given for light polarised across c, where the crystal conducts best. That polarisation's ε₁ first rises through zero at 0.96 eV, but with an ε₂ of 38 that is too damped to count as a plasmon. The lowest zero that is sharp, or has little loss, is the plasmon at 13.20 eV.", "Up to 8 eV, the mean ε₂ of the transitions between bands has a local peak of 52 at 1.8 eV. For light polarised across c, the ε₂ of the transitions between bands is already over 1 at 0.3 eV, the lowest energy that is looked at, so no onset is given. A clear window, in which it stays under 1 just above the plasmon, is looked for only where the plasmon lies under 5 eV.", "At 633 nm, by axis, ε is 9.0 + 45i across c and −0.61 + 66i along c. Depending on the polarisation, it reflects 64% across c and 71% along c, a contrast of 7 points.", "The absorption of a small sphere of it in water has no strong, clear peak between 0.5 and 5 eV, but rises to 50 μm² per μm³ by 5 eV. The sphere's plasmon needs ε₁ near −3.5 and a small ε₂.", "From 0.63 eV to 0.96 eV, ε₁ is negative for one polarisation and positive for another, and that is the widest of several such stretches. But to count as hyperbolic it has to be larger in size than ε₂ in both, and no such range is 0.05 eV wide. Within that stretch it comes nearest at 0.69 eV, where ε is −15 + 46i across c and 11 + 33i along c."]}, "run_times": {"this_property": ["r²SCAN single point with independent-particle optics (4 atoms, 972 k-points, 68 bands, k·p interpolation between the k-points): 50 s on 4 vCPUs (AMD EPYC)."]}}